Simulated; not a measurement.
{"molecule": "MnBr3", "what": "The cross section and rate for the ionisation of manganese tribromide by electrons, with its polarisability, in the gas", "formula": "Br3Mn", "about": "Each species is calculated as one molecule in vacuum, in its lowest form found. Molecules are chosen to fill series, and some have never been made.", "series": ["The ions of MBr3, in the gas", "The ions of MnX3, in the gas", "The ions of MnBrₙ, in the gas"], "method": {"structure": "The lowest form found of the neutral, a quintet, from starts that the learned potential OrbMol-v2 proposed. It was relaxed in ωB97X-D3(BJ), in PySCF.", "cross_section": "The binary-encounter-Bethe (BEB) model of Kim and Rudd (Phys. Rev. A 50, 3954), a formula with no fitted constant, on the binding and kinetic energies of Hartree–Fock orbitals from PySCF 2.15.1. Those are in def2-TZVP. The level with the largest share (56%) of the orbital that ωB97X-D3(BJ)'s ion lacks is moved to ωB97M-V's vertical ionisation energy, as is any that lies above that, and the others keep Hartree–Fock's energies, which are often too deep. The rates depend strongly on those levels, so they're rougher than the peak. It's the total over all the ions that a collision gives, but leaves out excitation followed by autoionisation. Orbitals of like energies are listed together. Atoms beyond Ne have that basis uncontracted, and SBKJC core potentials, after Huo and Kim (Chem. Phys. Lett. 319, 576). Ionisation from those cores is left out.", "on_G₀W₀'s_levels": "The same sum, on ωB97X-D3(BJ)'s orbitals in that basis, with their binding energies from PySCF's G₀W₀ (density-fitted, by analytic continuation), and with no level moved. Each estimates a band of the photoelectron spectrum, without spin–orbit coupling, though beyond about 20 eV a real band often breaks up into satellites. Levels that DFT puts deeper than 40 eV only keep DFT's energies, and are marked so. A level's make-up is Löwdin's, in the free atoms' orbitals. Each spin has levels of its own, which only roughly stand for the ion's multiplets.", "dipole_and_polarisability": "ωB97M-V without its VV10 term, in PySCF, with all electrons in x2c-TZVPPall and diffuse functions. The polarisability is the electronic part alone, from the dipole in small static fields."}, "checks_against_measurements": ["On 1 measured peak cross section of a transition metal's compound, BEB on Hartree–Fock's levels is off by 0.30 Å² (2.0%), but that is too few to judge. BEB on G₀W₀'s levels is off by 9.7%.", "The rates, and the cross sections away from the peak, aren't checked.", "On 23 measured first photoelectron bands of transition metals' compounds (mostly closed shells), G₀W₀ is off by a mean of 0.25 eV (2.6%) and at most 0.7 eV, which passes the limit of 5% that was set beforehand. Their deeper levels aren't checked.", "On 16 measured polarisabilities (of hydrides, halides, three metallocenes and OsO4), ωB97M-V is off by a mean of 0.31 Å³ (3.6%), which passes the limit of 6% that was set beforehand, as do its trends. It had no case like this one, so this counts as unchecked."], "doubts": ["Some of these results are doubtful; see the notes after them."], "vertical_ionisation_energy_eV": {"ωB97M-V": 10.27, "PBE0-D3(BJ)": 10.09, "r²SCAN-D4": 9.75, "B2GP-PLYP-D3(BJ)": 10.33, "CCSD(T)": 10.36}, "Hartree–Fock_orbitals_[binding_eV,kinetic_eV,electrons]": [[10.6, 19.4, 1, "moved to the ionisation energy"], [11.3, 24.9, 1], [11.5, 31.1, 1], [11.6, 18.5, 4], [11.8, 17.8, 2], [12.7, 21.3, 2], [13.0, 20.3, 1], [13.1, 18.1, 1], [13.1, 24.5, 1], [13.4, 17.9, 1], [13.5, 22.2, 1], [15.5, 20.6, 1], [17.5, 133.5, 1], [19.4, 170.0, 3], [19.9, 165.0, 1], [27.7, 14.6, 2], [27.7, 17.0, 1], [28.2, 14.4, 2], [29.9, 14.2, 1], [63.2, 92.2, 3], [77.2, 94.8, 3], [102.2, 50.4, 1], [113.8, 51.3, 1]], "BEB_cross_section_Å²": {"12 eV": 0.327, "15 eV": 2.56, "20 eV": 6.23, "30 eV": 10.6, "50 eV": 13.7, "70 eV": 14.1, "100 eV": 13.3, "200 eV": 10.3, "500 eV": 6.0, "1000 eV": 3.64}, "its_peak": {"eV": 66, "Å²": 14.1}, "BEB_rate_coefficient_for_Maxwellian_electrons_m³_per_s": {"kT = 2 eV": {"value": 3.4e-16, "with_the_methods'_highest_and_lowest_ionisation_energies": [3.3e-16, 3.6e-16]}, "kT = 3 eV": {"value": 3.1e-15, "with_the_methods'_highest_and_lowest_ionisation_energies": [3.1e-15, 3.2e-15]}, "kT = 5 eV": {"value": 2.1e-14, "with_the_methods'_highest_and_lowest_ionisation_energies": [2.1e-14, 2.2e-14]}, "kT = 10 eV": {"value": 1.1e-13, "with_the_methods'_highest_and_lowest_ionisation_energies": [1.1e-13, 1.1e-13]}}, "on_G₀W₀'s_levels": {"G₀W₀_levels_[binding_eV,kinetic_eV,electrons,make-up]": [[10.5, 19.8, 2, "100% Br 4p"], [10.5, 49.8, 1, "89% Br 4p"], [10.7, 37.6, 1, "93% Br 4p"], [10.8, 30.8, 1, "96% Br 4p"], [11.1, 20.4, 1, "95% Br 4p"], [11.3, 22.8, 1, "91% Br 4p"], [11.5, 18.9, 3, "96% Br 4p"], [11.6, 18.1, 1, "98% Br 4p"], [11.9, 27.6, 1, "85% Br 4p"], [12.1, 19.6, 2, "98% Br 4p"], [12.5, 35.5, 1, "82% Br 4p"], [12.5, 49.5, 1, "61% Br 4p"], [13.4, 21.3, 1, "81% Br 4p"], [13.6, 103.1, 1, "61% Mn 3d, 35% Br 4p"], [14.2, 161.3, 2, "94% Mn 3d"], [14.5, 142.5, 2, "82% Mn 3d"], [24.0, 16.3, 1, "95% Br 4s"], [24.1, 14.4, 5, "93% Br 4s"], [58.6, 92.5, 3, "99% Mn 3p", "DFT's"], [64.3, 94.5, 3, "100% Mn 3p", "DFT's"], [91.5, 50.4, 1, "99% Mn 3s", "DFT's"], [96.8, 51.1, 1, "99% Mn 3s", "DFT's"]], "BEB_cross_section_Å²": {"12 eV": 0.654, "15 eV": 3.4, "20 eV": 7.39, "30 eV": 12.1, "50 eV": 15.5, "70 eV": 15.8, "100 eV": 15.1, "200 eV": 11.7, "500 eV": 6.82, "1000 eV": 4.13}, "its_peak": {"eV": 66, "Å²": 15.9}, "BEB_rate_coefficient_for_Maxwellian_electrons_m³_per_s": {"kT = 2 eV": 4.7e-16, "kT = 3 eV": 4e-15, "kT = 5 eV": 2.6e-14, "kT = 10 eV": 1.2e-13}, "agreement": "Its first level, at 10.40 eV, is within 1% of ωB97M-V's vertical ionisation energy without its spin–orbit shift. Its peak is 13% above that on Hartree–Fock's levels, and its rate at kT = 3 eV is 30% above theirs."}, "in_ωB97M-V": {"dipole_moment_D": 0.39, "mean_polarisability_Å³": 16.6}, "atoms_in_ωB97X-D3(BJ)_Å": "Mn 0.000 0.000 0.000; Br -0.351 -2.230 -0.322; Br -0.507 2.121 -0.667; Br 1.498 0.194 1.704", "notes_on_the_results": {"doubts": ["In ωB97M-V, MnBr3⁺ at the neutral's structure is a mixture of spins (⟨S²⟩ is 5.04, against 3.75 for a pure quartet), and no energy is corrected for that."]}, "run_times": ["ωB97X-D3(BJ) relaxations of a neutral species, with its vibrations, and its single points in four functionals and with spin–orbit coupling, and its ions at that structure, its Hartree–Fock orbitals and its dipole in small fields, in PySCF (4 atoms): 1,727 s on 4 vCPUs (AMD EPYC).", "ωB97X-D3(BJ) single points of a neutral and its cation, with the neutral's Hartree–Fock orbitals and G0W0 levels, in PySCF (4 atoms): 297 s on 4 vCPUs (AMD EPYC)."]}